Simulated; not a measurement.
{"material": "amorphous SiO₂/largely crystalline HfO₂ with an oxide layer of 75% Dy and 25% Ti", "family": "dipole layers between amorphous silica and largely crystalline hafnia", "design": {"dopant": "Dy", "codopant": "Ti", "share": 25}, "added_cations_1e14_per_cm2": {"Dy": 5.44, "Ti": 1.81}, "method": "Learned potentials made this structure. NEP89 quenched the two films, and PET-MAD relaxed them, and then, with every mass set to 25 u, melted the middle of the stack at 5000 K, held it at 3200 K for 4.5 ps, cooled it to 1400 K in 9 ps and then to 100 K, and relaxed it. r²SCAN in our DFT code at 500 eV (PAW, Γ point, dipole correction) then relaxed it for up to 12 steps, towards 0.12 eV/Å. Atoms tagged 0 stayed where the potentials put them, and those tagged 2 moved as one body. The undoped stacks' and crystalline oxides' values were calculated beforehand in our DFT code, with the same PAW files. A threshold shift is the vacuum step of a blank, which is the same stack with a layer of HfO₂, less this stack's. The learned potential is poor for open 4f shells, so it melted Y in place of Dy, and only the DFT relaxation tells the two apart. There Dy is trivalent, with its 4f electrons held in the core, so their levels are left out of the gap.", "check_against_measurements": "This method missed its check: for six elements, differences between mean shifts were 0.32 V off, where 0.25 was allowed and predicting no change gives 0.44. That supports a large change's direction, and not its size. The other quantities are unchecked. Measured with Dy alone, in other stacks: about −0.25 V from a 1 nm cap, of which an unknown share reached the interface (Van Elshocht et al., Journal of Vacuum Science and Technology B 27, 209, 2009). Measured with Ti alone, in other stacks: about +0.25 V for 1 nm of its oxide (Maeng et al., Applied Physics Letters 96, 082905, 2010).", "limits": "There is no silicon channel, gate metal or fixed charge, and the layer was put at the interface by hand. The potentials have no explicit long-range electrostatics. PET-MAD's energies favour large dipoles more than r²SCAN's do, so it probably exaggerates differences between layers. The slab's free faces can set its gap. The melt's height is fixed by an assumed volume for each oxide, which the added thickness mostly repeats.", "note": "This is one small glass. Its step scatters from glass to glass by 0.6 to 1.2 V, depending on the layer, so only the mean of many is a prediction. A state's shares are as our DFT code divides it among the atoms, and another division would give other shares.", "caution": "Some of these results are doubtful; see the notes after them.", "zero_of_the_shifts": "The blank only adds HfO₂ to HfO₂, which should shift nothing, yet its vacuum step lies 0.26 ± 0.05 V from that of the stack with no layer, for an unknown cause. So the zero of these shifts is unsure by about that much, and those from the blank were mostly more negative than the measured ones. This layer's mean shift is negative from the blank and positive from the stack with no layer, so the calculation doesn't show which way it moves a threshold.", "threshold_shift_of_all_cells_V": {"mean": -0.188, "standard_error": 0.069, "cells": 127, "mean_from_the_stack_with_no_layer": 0.077}, "r2SCAN": {"vacuum_step_hafnia_less_silica_eV": -0.874, "slab_gap_eV": 3.709, "highest_filled_state_shares": {"O": 0.93, "Si": 0.0, "Hf": 0.06, "Ti": 0.0, "Dy": 0.0}, "lowest_empty_state_shares": {"O": 0.23, "Si": 0.01, "Hf": 0.02, "Ti": 0.7, "Dy": 0.03}, "threshold_shift_V": -0.671, "largest_force_left_eV_per_angstrom": 0.116, "dopants": {"Dy": {"effective_coordination_number": 5.37, "oxygen_bond_angstrom": 2.254, "share_of_its_oxygens_on_Si": 0.34, "share_of_its_oxygens_on_Hf": 0.59}, "Ti": {"effective_coordination_number": 3.79, "oxygen_bond_angstrom": 1.827, "share_of_its_oxygens_on_Si": 0.38, "share_of_its_oxygens_on_Hf": 0.25}}, "Si_O_Si_bridges": 43, "oxygens_on_one_Si": 10, "O_O_bonds": 0}, "structure_from_the_learned_potentials": {"cell_angstrom": [10.5, 10.5, 29.0], "elements": "O Si Si Si O O O Si O O O O O O O Si O O Si Si O O Si O O Si O O Si O Si O Si O Si O O O Si O O O O O Si Si O O O Si O O O O Si O O Si O O O O O Si O Si O Si Si Si O O O O O Hf O Hf O O Hf Hf Hf Hf Hf O O O Hf O O O O Hf O Hf O O O O O O O O O O O O O Hf O Hf Hf O Hf Hf O O O O Hf Hf O O O Hf O O Hf O Hf Hf Hf O O O Hf O O O O Hf O O O Ti O O O Dy Dy O Ti Dy Dy Dy O O O Dy O O O O O", "tags": "111010100110101011000100100011101000011111101111011010101000010100111010111121111111212121222221221212221222122122211111211122211122221122122121111111111111111111111", "positions_angstrom": [[1.264, 7.773, 12.575], [6.426, 10.1, 10.04], [2.204, 7.176, 11.345], [6.634, 8.382, 7.387], [5.792, 1.009, 9.569], [3.826, 2.789, 8.702], [7.78, 10.428, 10.851], [9.465, 2.589, 8.155], [0.504, 2.255, 7.691], [6.15, 7.442, 12.948], [9.945, 9.31, 9.924], [0.215, 10.23, 7.648], [5.506, 9.32, 11.155], [9.564, 5.928, 5.967], [3.4, 0.284, 10.149], [0.152, 10.073, 6.013], [0.831, 3.241, 11.376], [7.282, 4.596, 11.419], [8.408, 1.641, 5.718], [4.251, 2.934, 7.162], [5.741, 6.997, 7.389], [1.938, 1.4, 13.405], [5.97, 5.375, 7.31], [7.142, 5.053, 6.246], [6.006, 6.793, 10.434], [5.689, 0.572, 5.98], [8.088, 7.968, 6.844], [10.138, 7.206, 8.278], [0.073, 2.012, 10.737], [2.999, 3.983, 12.783], [6.197, 5.172, 10.337], [8.391, 1.663, 7.353], [4.398, 3.662, 12.087], [6.766, 9.087, 8.829], [2.854, 0.858, 6.026], [1.548, 0.157, 5.354], [4.211, 0.313, 5.31], [1.079, 1.084, 9.86], [0.015, 7.797, 9.718], [7.82, 4.585, 14.218], [4.75, 4.609, 10.823], [9.444, 9.067, 12.478], [0.574, 5.0, 13.332], [4.683, 4.481, 6.863], [10.132, 7.545, 12.52], [1.48, 1.943, 14.847], [1.973, 5.605, 11.159], [9.351, 2.433, 9.758], [3.076, 2.492, 6.101], [7.198, 3.83, 12.917], [4.598, 5.975, 16.109], [6.43, 4.784, 8.746], [9.868, 6.965, 10.993], [9.149, 4.119, 7.758], [5.362, 7.745, 11.585], [2.651, 0.53, 7.636], [1.632, 7.853, 9.97], [9.586, 7.378, 6.744], [9.504, 0.503, 5.319], [8.792, 3.213, 5.319], [6.974, 1.133, 5.129], [4.297, 2.167, 11.408], [6.045, 9.573, 6.474], [4.261, 1.57, 9.81], [5.433, 1.809, 7.017], [8.686, 4.574, 6.264], [9.975, 0.9, 11.789], [9.279, 10.029, 11.19], [1.538, 4.442, 12.222], [1.196, 0.878, 8.27], [5.119, 0.811, 16.114], [10.424, 8.464, 5.847], [8.376, 2.627, 20.192], [6.554, 0.486, 18.435], [1.206, 5.148, 19.6], [8.257, 6.678, 18.277], [10.13, 1.229, 22.056], [3.234, 4.2, 19.839], [4.901, 7.958, 19.868], [10.09, 2.769, 18.075], [4.945, 1.941, 17.91], [10.132, 3.854, 19.791], [10.195, 9.04, 19.766], [6.423, 9.397, 19.817], [6.63, 5.008, 23.444], [9.317, 6.957, 13.773], [4.881, 8.96, 23.809], [4.896, 2.722, 19.922], [4.881, 7.592, 22.338], [3.482, 0.399, 18.128], [3.126, 3.758, 21.858], [6.63, 6.476, 22.05], [10.133, 3.758, 21.861], [10.129, 5.007, 23.447], [3.128, 1.229, 22.053], [8.325, 1.659, 18.175], [4.877, 3.711, 23.809], [1.382, 8.957, 23.81], [6.817, 8.275, 18.106], [10.129, 6.477, 22.054], [4.825, 10.416, 20.332], [1.382, 3.71, 23.821], [1.379, 0.9, 23.871], [8.38, 0.903, 23.87], [2.02, 3.407, 15.342], [8.376, 6.155, 23.868], [6.637, 3.756, 21.861], [4.881, 0.901, 23.863], [4.897, 5.172, 20.344], [4.88, 2.342, 22.337], [6.637, 9.005, 21.855], [3.216, 4.544, 16.515], [1.379, 7.592, 22.335], [1.379, 6.154, 23.868], [8.38, 7.594, 22.336], [1.493, 6.713, 18.343], [8.756, 5.392, 16.836], [10.138, 7.662, 18.2], [2.897, 8.155, 18.09], [1.407, 7.816, 20.224], [10.13, 10.254, 23.441], [3.193, 9.436, 19.72], [1.36, 2.657, 20.229], [8.513, 5.233, 19.688], [3.132, 6.478, 22.054], [6.632, 10.257, 23.44], [10.132, 9.006, 21.854], [1.346, 10.308, 19.659], [6.554, 4.244, 19.783], [8.349, 8.059, 20.193], [1.379, 2.345, 22.345], [8.382, 2.346, 22.342], [3.129, 10.253, 23.44], [8.385, 3.712, 23.819], [1.339, 5.666, 16.604], [7.664, 9.522, 14.413], [3.129, 5.006, 23.445], [6.633, 1.228, 22.05], [6.81, 3.113, 18.052], [4.882, 6.154, 23.871], [8.383, 8.96, 23.811], [4.827, 7.193, 17.779], [3.129, 9.005, 21.853], [9.236, 0.028, 18.887], [4.88, 3.386, 16.435], [3.68, 10.225, 15.987], [6.369, 5.752, 18.223], [10.369, 2.287, 14.836], [3.715, 9.868, 14.259], [1.467, 1.453, 18.261], [8.759, 1.008, 14.133], [4.75, 8.786, 16.527], [7.576, 7.729, 14.123], [10.256, 4.665, 15.276], [6.745, 9.76, 16.42], [3.243, 0.16, 12.335], [5.556, 3.767, 13.203], [1.894, 0.834, 16.015], [3.019, 3.097, 18.088], [6.581, 4.818, 16.11], [3.72, 7.626, 11.688], [3.38, 5.662, 18.328], [8.168, 1.08, 16.258], [7.118, 7.245, 15.72], [7.759, 2.339, 12.881]]}, "structure_after_r2SCAN": {"cell_angstrom": [10.5, 10.5, 29.0], "elements": "O Si Si Si O O O Si O O O O O O O Si O O Si Si O O Si O O Si O O Si O Si O Si O Si O O O Si O O O O O Si Si O O O Si O O O O Si O O Si O O O O O Si O Si O Si Si Si O O O O O Hf O Hf O O Hf Hf Hf Hf Hf O O O Hf O O O O Hf O Hf O O O O O O O O O O O O O Hf O Hf Hf O Hf Hf O O O O Hf Hf O O O Hf O O Hf O Hf Hf Hf O O O Hf O O O O Hf O O O Ti O O O Dy Dy O Ti Dy Dy Dy O O O Dy O O O O O", "tags": "111010100110101011000100100011101000011111101111011010101000010100111010111121111111212121222221221212221222122122211111211122211122221122122121111111111111111111111", "positions_angstrom": [[1.21, 7.652, 12.594], [6.389, 10.067, 10.066], [2.122, 7.142, 11.32], [6.634, 8.382, 7.387], [5.844, 1.031, 9.626], [3.826, 2.789, 8.702], [7.705, 10.311, 10.972], [9.465, 2.589, 8.155], [0.504, 2.255, 7.691], [5.973, 7.266, 12.887], [9.838, 9.316, 9.871], [0.215, 10.23, 7.648], [5.431, 9.279, 11.141], [9.564, 5.928, 5.967], [3.469, 0.234, 9.985], [0.152, 10.073, 6.013], [0.8, 3.241, 11.242], [7.204, 4.583, 11.363], [8.408, 1.641, 5.718], [4.251, 2.934, 7.162], [5.741, 6.997, 7.389], [1.741, 1.376, 13.132], [5.97, 5.375, 7.31], [7.142, 5.053, 6.246], [5.932, 6.785, 10.362], [5.689, 0.572, 5.98], [8.088, 7.968, 6.844], [10.138, 7.206, 8.278], [0.044, 1.968, 10.717], [2.889, 4.02, 12.736], [6.12, 5.169, 10.305], [8.391, 1.663, 7.353], [4.279, 3.656, 12.034], [6.766, 9.087, 8.829], [2.854, 0.858, 6.026], [1.548, 0.157, 5.354], [4.211, 0.313, 5.31], [1.084, 1.026, 9.876], [-0.053, 7.816, 9.717], [7.739, 4.445, 14.086], [4.67, 4.595, 10.773], [9.518, 9.066, 12.486], [0.395, 4.968, 13.179], [4.683, 4.481, 6.863], [10.076, 7.488, 12.521], [1.161, 1.786, 14.568], [1.882, 5.587, 11.043], [9.324, 2.378, 9.736], [3.076, 2.492, 6.101], [7.072, 3.745, 12.792], [4.305, 5.831, 15.792], [6.43, 4.784, 8.746], [9.784, 6.977, 10.97], [9.149, 4.119, 7.758], [5.26, 7.7, 11.525], [2.651, 0.53, 7.636], [1.549, 7.93, 10.004], [9.586, 7.378, 6.744], [9.504, 0.503, 5.319], [8.792, 3.213, 5.319], [6.974, 1.133, 5.129], [4.169, 2.155, 11.367], [6.045, 9.573, 6.474], [4.289, 1.565, 9.78], [5.433, 1.809, 7.017], [8.686, 4.574, 6.264], [9.894, 0.882, 11.74], [9.241, 9.987, 11.187], [1.43, 4.445, 12.124], [1.196, 0.878, 8.27], [4.752, 0.664, 15.791], [10.424, 8.464, 5.847], [8.02, 2.48, 19.837], [6.188, 0.385, 18.126], [0.829, 5.031, 19.234], [7.895, 6.564, 17.953], [9.752, 1.091, 21.701], [2.847, 4.078, 19.499], [4.509, 7.833, 19.538], [9.727, 2.662, 17.714], [4.57, 1.807, 17.596], [9.75, 3.754, 19.44], [9.825, 8.921, 19.411], [6.03, 9.278, 19.499], [6.252, 4.87, 23.09], [9.188, 6.894, 13.713], [4.504, 8.822, 23.454], [4.526, 2.594, 19.586], [4.504, 7.454, 21.984], [3.118, 0.268, 17.793], [2.748, 3.62, 21.504], [6.252, 6.338, 21.695], [9.756, 3.619, 21.507], [9.752, 4.868, 23.093], [2.75, 1.09, 21.699], [7.968, 1.555, 17.857], [4.499, 3.573, 23.454], [1.005, 8.819, 23.456], [6.429, 8.168, 17.816], [9.751, 6.338, 21.7], [4.433, 10.289, 19.992], [1.004, 3.572, 23.466], [1.001, 0.761, 23.516], [8.002, 0.765, 23.515], [1.641, 3.236, 15.13], [7.998, 6.017, 23.513], [6.259, 3.617, 21.507], [4.503, 0.763, 23.508], [4.515, 5.038, 20.01], [4.503, 2.204, 21.983], [6.26, 8.867, 21.501], [2.885, 4.434, 16.198], [1.002, 7.453, 21.981], [1.001, 6.015, 23.514], [8.003, 7.456, 21.982], [1.132, 6.606, 17.986], [8.474, 5.168, 16.655], [9.775, 7.548, 17.852], [2.533, 8.043, 17.715], [1.042, 7.697, 19.864], [9.752, 10.116, 23.087], [2.806, 9.302, 19.376], [0.976, 2.538, 19.874], [8.131, 5.117, 19.401], [2.754, 6.339, 21.699], [6.254, 10.119, 23.086], [9.754, 8.868, 21.5], [0.968, 10.191, 19.311], [6.178, 4.132, 19.457], [7.988, 7.928, 19.846], [1.001, 2.206, 21.99], [8.004, 2.208, 21.988], [2.751, 10.115, 23.086], [8.007, 3.573, 23.465], [1.026, 5.559, 16.263], [7.443, 9.305, 14.232], [2.751, 4.868, 23.091], [6.256, 1.09, 21.696], [6.449, 3.006, 17.713], [4.504, 6.015, 23.516], [8.006, 8.822, 23.457], [4.481, 7.057, 17.455], [2.751, 8.867, 21.499], [8.875, -0.11, 18.487], [4.518, 3.235, 16.113], [3.329, 10.052, 15.697], [6.012, 5.626, 17.915], [10.054, 2.099, 14.524], [3.368, 9.682, 13.976], [1.094, 1.34, 17.922], [8.445, 0.825, 13.884], [4.438, 8.637, 16.198], [7.411, 7.52, 14.035], [9.945, 4.459, 15.075], [6.392, 9.654, 16.152], [3.015, 0.089, 12.107], [5.44, 3.777, 13.15], [1.54, 0.643, 15.693], [2.653, 2.971, 17.759], [6.272, 4.613, 15.869], [3.636, 7.584, 11.595], [3.025, 5.549, 17.996], [7.762, 1.012, 15.93], [6.938, 7.039, 15.63], [7.488, 2.222, 12.657]]}, "notes_on_the_results": {"known_limit": "Where our DFT code holds a lanthanide's 4f shell in the core, it uses pslibrary's PAW files with an added f projector. That projector was set by agreement with VASP, so a repeat in VASP isn't wholly independent. "}, "run_times": ["melt and quench of 2 cells with the learned potential PET-MAD, 64 runs (165 atoms): 1,990 to 5,839 s each on 4 vCPUs (AMD EPYC, Intel Xeon).", "r²SCAN relaxation in our DFT code, 128 runs (165 atoms): 114 to 1,464 s each on 16 vCPUs (AMD EPYC, Intel Xeon).", "HSE06 single point in our DFT code, 4 runs (165 atoms): 517 to 882 s each on 16 vCPUs (AMD EPYC)."]}